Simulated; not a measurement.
{"material": "amorphous Dy₀.₉Al₀.₁O₁.₀₉N₀.₂₇ on Si", "family": "amorphous insulators on silicon, germanium and other cubic channels", "design": {"channel": "Si", "host": "Dy", "guest": "Al", "share": 0.1, "nitrogen": 0.2}, "what": "one periodic stack of amorphous Dy₀.₉Al₀.₁O₁.₀₉N₀.₂₇ and Si(001), with two interfaces", "formula": "Al5Dy43N16O64Si88", "method": "A stack is periodic, with two abrupt interfaces on Si(001), and has no native oxide, interlayer, hydrogen or fixed charge. The insulator has just enough extra anions to take the electrons of the faces' cut bonds. The insulator was melted and quenched between the faces by the learned potential PET-MAD, with every mass set to 25 u, under restraints that keep the channel whole, its back bonds free of anions, the anions apart and the film unpolarised. Then r²SCAN relaxed it for up to about eight steps at one k-point, with the channel's inner planes held, and lined up the two sides by the potentials at their atoms. The insulator's edges are medians over 6 cells of the glass alone, which PET-MAD quenched and r²SCAN relaxed. They are from PBE0 with 1/ε∞ of exact exchange, in one snapshot of PET-MAD's zero-point and 300 K vibrations. The channel's edges are HSE06's at r²SCAN's lattice, with the valence edge raised as spin–orbit coupling raises r²SCAN's. The code is our DFT code, but for the channel's lattice and spin–orbit shift and the glass's ε∞, which are VASP's.", "check_against_measurements": {"summary": "This method failed its check, against internal photoemission from one group on 12 channels and photoemission from seven groups on silicon. Between channels, a change in the insulator's conduction edge over the channel's valence edge was 0.68 eV off (root mean square), where 0.5 was allowed and predicting no change gives 0.70. A change of insulator was 0.69 eV off for electrons, against 0.64, and 0.87 for holes, against 0.92. Without silica, both were about twice as far off as predicting no change. Against internal photoemission, the conduction edges of insulators other than silica lay 0.5 eV too low on silicon, on average, and 0.5 eV too high on germanium. Barriers for holes were 0.7 eV too high on average, and Al₂O₃'s and HfO₂'s on silicon 0.9 to 2.3 eV too high. Nine of the alloy channels weren't compared, SiGe among them. The channel's gap, which the barrier for electrons subtracts, is unchecked, as are the density, the permittivity and the bonds.", "properties": {}}, "known_limit": "Where our DFT code holds a lanthanide's 4f shell in the core, it uses pslibrary's PAW files with an added f projector. That projector was set by agreement with VASP, so a repeat in VASP isn't wholly independent.", "caveats": ["The potential feels no long-range field, and it sets where the ions near the interface end up, and so the interface's dipole. Melting eight pairs again in r²SCAN moved their mean barriers by up to 0.7 eV, and the standard errors leave that out.", "A stack has a gap if r²SCAN gives it over 0.3 eV at its one k-point. The others are averaged in, and the mean is unsound if they are the majority.", "The learned potential treated Dy as Y. DFT has Dy with its 4f shell in the core, so the edges leave out any 4f levels.", "By our own rule, a cell is partly crystallised if its cations' strongest Bragg peak is over half a perfect crystal's. Glassy ones have 0.15 to 0.4 of it, and some lie between.", "The hybrid's gaps of these glasses can miss those of real films by about 2 eV either way. Silica's is 9.9 eV against a measured 8.9 (Afanas'ev and Stesmans, 2000)."], "against_photoemission": "This very pair wasn't compared. Nitrogen moves the valence edge, and this design may miss by another amount.", "this_stack": {"electron_barrier_ev": 1.122, "hole_barrier_ev": 1.65, "r2scan_gap_at_one_k_point_ev": 0.095}, "mean_of_all_stacks": {"electron_barrier_ev": 1.395, "hole_barrier_ev": 1.377, "percent_with_a_gap": 50.0}, "partly_crystallised": false, "strongest_bragg_peak_of_the_cations": 0.186, "mean_atom_of_the_channel_faces": {"bonds_to_insulator_anions": 1.875, "bonds_to_insulator_cations": 0.0, "bonds_along_the_face": 0.125, "share_with_under_four_bonds": 0.0}, "largest_force_left_ev_angstrom": 0.099, "quench_ps": 13.8, "structure_from_learned_potential": {"lattice_angstrom": [[10.88, 0.0, 0.0], [0.0, 10.88, 0.0], [0.0, 0.0, 32.579]], "sites_fractional": [["Si", 0.0209, 0.021, 0.4098], ["Si", 0.1998, 0.2417, 0.4202], ["Si", 0.9734, 0.4961, 0.4139], ["Si", 0.2727, 0.7795, 0.4209], ["Si", 0.4769, 0.9937, 0.4186], ["Si", 0.7897, 0.2664, 0.4271], ["Si", 0.54, 0.5165, 0.4306], ["Si", 0.7199, 0.7293, 0.4277], ["Si", 0.1169, 0.3839, 0.3736], ["Si", 0.3665, 0.1406, 0.3802], ["Si", 0.1326, 0.8729, 0.3737], ["Si", 0.3868, 0.6223, 0.3845], ["Si", 0.6362, 0.3763, 0.3833], ["Si", 0.8741, 0.1326, 0.3743], ["Si", 0.6208, 0.8743, 0.3804], ["Si", 0.8586, 0.6359, 0.3768], ["Si", 0.9992, 0.253, 0.3322], ["Si", 0.2554, 0.0067, 0.3344], ["Si", 0.9983, 0.7492, 0.3346], ["Si", 0.2567, 0.5062, 0.3369], ["Si", 0.5041, 0.2556, 0.3382], ["Si", 0.7472, 0.9989, 0.336], ["Si", 0.4992, 0.7484, 0.3368], ["Si", 0.7468, 0.4987, 0.3354], ["Si", 0.125, 0.125, 0.2922], ["Si", 0.375, 0.375, 0.2922], ["Si", 0.125, 0.625, 0.2922], ["Si", 0.375, 0.875, 0.2922], ["Si", 0.625, 0.125, 0.2922], ["Si", 0.875, 0.375, 0.2922], ["Si", 0.625, 0.625, 0.2922], ["Si", 0.875, 0.875, 0.2922], ["Si", 0.0, 0.0, 0.2505], ["Si", 0.25, 0.25, 0.2505], ["Si", 0.0, 0.5, 0.2505], ["Si", 0.25, 0.75, 0.2505], ["Si", 0.5, 0.0, 0.2505], ["Si", 0.75, 0.25, 0.2505], ["Si", 0.5, 0.5, 0.2505], ["Si", 0.75, 0.75, 0.2505], ["Si", 0.125, 0.375, 0.2087], ["Si", 0.375, 0.125, 0.2087], ["Si", 0.125, 0.875, 0.2087], ["Si", 0.375, 0.625, 0.2087], ["Si", 0.625, 0.375, 0.2087], ["Si", 0.875, 0.125, 0.2087], ["Si", 0.625, 0.875, 0.2087], ["Si", 0.875, 0.625, 0.2087], ["Si", 0.0, 0.25, 0.167], ["Si", 0.25, 0.0, 0.167], ["Si", 0.0, 0.75, 0.167], ["Si", 0.25, 0.5, 0.167], ["Si", 0.5, 0.25, 0.167], ["Si", 0.75, 0.0, 0.167], ["Si", 0.5, 0.75, 0.167], ["Si", 0.75, 0.5, 0.167], ["Si", 0.125, 0.125, 0.1252], ["Si", 0.375, 0.375, 0.1252], ["Si", 0.125, 0.625, 0.1252], ["Si", 0.375, 0.875, 0.1252], ["Si", 0.625, 0.125, 0.1252], ["Si", 0.875, 0.375, 0.1252], ["Si", 0.625, 0.625, 0.1252], ["Si", 0.875, 0.875, 0.1252], ["Si", 0.9999, 0.9957, 0.0825], ["Si", 0.2514, 0.2508, 0.0838], ["Si", 0.0016, 0.4963, 0.0838], ["Si", 0.2522, 0.7524, 0.0837], ["Si", 0.4942, 0.9991, 0.084], ["Si", 0.7501, 0.2531, 0.0832], ["Si", 0.5034, 0.4952, 0.0813], ["Si", 0.7507, 0.7529, 0.0832], ["Si", 0.1255, 0.3708, 0.042], ["Si", 0.3694, 0.123, 0.0413], ["Si", 0.1345, 0.878, 0.0399], ["Si", 0.3739, 0.6256, 0.0427], ["Si", 0.6341, 0.373, 0.0366], ["Si", 0.8698, 0.122, 0.0428], ["Si", 0.6175, 0.8748, 0.0423], ["Si", 0.8841, 0.6288, 0.0433], ["Si", 0.012, 0.2284, 0.0008], ["Si", 0.2221, 0.0303, 0.9944], ["Si", 0.0339, 0.7264, 0.0013], ["Si", 0.2365, 0.5141, 0.0009], ["Si", 0.5335, 0.2013, 0.0028], ["Si", 0.693, 0.0454, 0.0064], ["Si", 0.516, 0.7284, 0.9986], ["Si", 0.7512, 0.5302, 0.9969], ["Dy", 0.1358, 0.1465, 0.66], ["O", 0.9297, 0.0711, 0.6277], ["Dy", 0.8255, 0.3474, 0.9163], ["N", 0.0426, 0.3341, 0.6604], ["O", 0.2237, 0.4713, 0.5306], ["O", 0.4462, 0.6368, 0.7576], ["Dy", 0.055, 0.4188, 0.5009], ["Dy", 0.1285, 0.6231, 0.7654], ["O", 0.8707, 0.4535, 0.5353], ["O", 0.4944, 0.2025, 0.9543], ["O", 0.8581, 0.2762, 0.7979], ["N", 0.5598, 0.1436, 0.6414], ["O", 0.8832, 0.986, 0.7818], ["O", 0.7575, 0.3418, 0.6047], ["O", 0.453, 0.9922, 0.8034], ["Dy", 0.7335, 0.1282, 0.7552], ["N", 0.7991, 0.5343, 0.9476], ["O", 0.8157, 0.0796, 0.5423], ["Dy", 0.7726, 0.6438, 0.5212], ["O", 0.453, 0.5431, 0.8825], ["O", 0.7216, 0.5852, 0.857], ["Dy", 0.8608, 0.4808, 0.8131], ["N", 0.7766, 0.9718, 0.6984], ["O", 0.6886, 0.0844, 0.8301], ["O", 0.1062, 0.1786, 0.8345], ["O", 0.2201, 0.7183, 0.8906], ["N", 0.5462, 0.4631, 0.6747], ["Dy", 0.9742, 0.1147, 0.4916], ["Dy", 0.9818, 0.3045, 0.7303], ["Dy", 0.4895, 0.2637, 0.6922], ["O", 0.2394, 0.1292, 0.6018], ["Al", 0.9067, 0.9501, 0.6624], ["O", 0.9326, 0.3077, 0.9694], ["N", 0.7712, 0.1986, 0.4736], ["Dy", 0.629, 0.637, 0.9181], ["Dy", 0.7267, 0.4893, 0.7056], ["O", 0.2959, 0.2705, 0.6792], ["N", 0.108, 0.1255, 0.4361], ["Dy", 0.6825, 0.9857, 0.5004], ["O", 0.5506, 0.1138, 0.7314], ["O", 0.3108, 0.1437, 0.5253], ["O", 0.9486, 0.9551, 0.4492], ["O", 0.9558, 0.7287, 0.534], ["Dy", 0.3023, 0.9382, 0.505], ["Dy", 0.9567, 0.6274, 0.9085], ["O", 0.2366, 0.5459, 0.8256], ["N", 0.4869, 0.7592, 0.9505], ["O", 0.2659, 0.2891, 0.8869], ["O", 0.3647, 0.5385, 0.6102], ["O", 0.6471, 0.6097, 0.5789], ["O", 0.9687, 0.4356, 0.8764], ["O", 0.0996, 0.577, 0.6168], ["O", 0.0401, 0.4478, 0.7789], ["O", 0.0192, 0.5728, 0.4554], ["Dy", 0.01, 0.777, 0.4731], ["O", 0.2597, 0.99, 0.8664], ["O", 0.9778, 0.7824, 0.9588], ["O", 0.7116, 0.0172, 0.9576], ["O", 0.0634, 0.9187, 0.6771], ["Dy", 0.2683, 0.0697, 0.8072], ["N", 0.6713, 0.8056, 0.8116], ["O", 0.8962, 0.8186, 0.6291], ["Al", 0.791, 0.7405, 0.8468], ["Dy", 0.1638, 0.1157, 0.9046], ["Dy", 0.3633, 0.3392, 0.5059], ["Dy", 0.1106, 0.8344, 0.8488], ["Dy", 0.2251, 0.4474, 0.6574], ["O", 0.2105, 0.7701, 0.4671], ["O", 0.424, 0.8528, 0.7097], ["Dy", 0.0356, 0.7045, 0.6705], ["O", 0.859, 0.5694, 0.657], ["Dy", 0.2345, 0.6261, 0.5692], ["O", 0.515, 0.9821, 0.5452], ["O", 0.2131, 0.3273, 0.4618], ["N", 0.0955, 0.9842, 0.5322], ["N", 0.6399, 0.618, 0.4534], ["O", 0.6278, 0.3301, 0.9015], ["N", 0.954, 0.6921, 0.8416], ["N", 0.782, 0.2839, 0.7104], ["O", 0.088, 0.138, 0.7296], ["O", 0.3146, 0.451, 0.9654], ["O", 0.528, 0.3029, 0.5544], ["Dy", 0.6332, 0.1264, 0.9006], ["O", 0.5461, 0.9565, 0.8821], ["Dy", 0.1356, 0.3789, 0.8421], ["Dy", 0.7294, 0.7128, 0.6346], ["O", 0.2023, 0.5995, 0.7016], ["Dy", 0.5271, 0.7964, 0.5695], ["Al", 0.5918, 0.9516, 0.8294], ["O", 0.7244, 0.8302, 0.5498], ["Dy", 0.9395, 0.4417, 0.6126], ["N", 0.105, 0.123, 0.9776], ["Al", 0.3249, 0.6271, 0.8615], ["Dy", 0.9018, 0.1121, 0.8348], ["Dy", 0.8773, 0.9414, 0.9294], ["Dy", 0.3824, 0.8664, 0.9047], ["O", 0.1264, 0.613, 0.9854], ["O", 0.668, 0.7008, 0.6996], ["O", 0.4788, 0.4358, 0.4667], ["O", 0.2808, 0.9854, 0.9511], ["Dy", 0.7438, 0.2861, 0.5368], ["O", 0.4174, 0.7437, 0.8396], ["O", 0.7877, 0.7934, 0.4685], ["Dy", 0.9208, 0.9183, 0.5683], ["N", 0.977, 0.7319, 0.7359], ["Dy", 0.4627, 0.6623, 0.6915], ["Dy", 0.7821, 0.7929, 0.7481], ["Dy", 0.4454, 0.132, 0.5831], ["Al", 0.1668, 0.1289, 0.553], ["Dy", 0.0433, 0.9418, 0.7441], ["O", 0.6266, 0.6198, 0.9947], ["O", 0.3693, 0.8923, 0.4352], ["Dy", 0.5656, 0.9673, 0.6816], ["O", 0.3375, 0.7873, 0.5486], ["N", 0.1939, 0.8857, 0.7871], ["Dy", 0.7703, 0.1895, 0.6483], ["O", 0.5256, 0.0365, 0.4631], ["O", 0.8995, 0.3782, 0.4373], ["O", 0.7879, 0.7806, 0.901], ["O", 0.0112, 0.9781, 0.8828], ["O", 0.06, 0.2461, 0.5372], ["Dy", 0.5533, 0.4474, 0.6056], ["Dy", 0.5667, 0.6154, 0.8109], ["Dy", 0.4238, 0.3687, 0.9172], ["O", 0.5475, 0.8076, 0.634], ["O", 0.7276, 0.5548, 0.7707], ["O", 0.8352, 0.1446, 0.8998], ["Dy", 0.3887, 0.8265, 0.7739]]}, "structure_after_r2scan": {"lattice_angstrom": [[10.88, 0.0, 0.0], [0.0, 10.88, 0.0], [0.0, 0.0, 32.579]], "sites_fractional": [["Si", 0.0149, 0.0205, 0.41], ["Si", 0.2005, 0.2417, 0.4199], ["Si", 0.9761, 0.4959, 0.4146], ["Si", 0.2701, 0.7753, 0.4191], ["Si", 0.4792, 0.9884, 0.4161], ["Si", 0.786, 0.2682, 0.4264], ["Si", 0.5343, 0.5142, 0.4276], ["Si", 0.733, 0.7172, 0.4253], ["Si", 0.1187, 0.3843, 0.3734], ["Si", 0.3675, 0.1395, 0.3797], ["Si", 0.1271, 0.8715, 0.3735], ["Si", 0.3829, 0.6202, 0.3822], ["Si", 0.6338, 0.3732, 0.3812], ["Si", 0.8702, 0.1342, 0.3735], ["Si", 0.6303, 0.8725, 0.3805], ["Si", 0.8628, 0.6286, 0.3741], ["Si", 0.9994, 0.2533, 0.3329], ["Si", 0.2537, 0.0051, 0.3351], ["Si", 0.9976, 0.7481, 0.334], ["Si", 0.2555, 0.5049, 0.3358], ["Si", 0.5027, 0.2535, 0.3371], ["Si", 0.7478, 0.9989, 0.3354], ["Si", 0.5014, 0.7489, 0.3373], ["Si", 0.7459, 0.4952, 0.3345], ["Si", 0.125, 0.125, 0.2922], ["Si", 0.375, 0.375, 0.2922], ["Si", 0.125, 0.625, 0.2922], ["Si", 0.375, 0.875, 0.2922], ["Si", 0.625, 0.125, 0.2922], ["Si", 0.875, 0.375, 0.2922], ["Si", 0.625, 0.625, 0.2922], ["Si", 0.875, 0.875, 0.2922], ["Si", 0.0, 0.0, 0.2505], ["Si", 0.25, 0.25, 0.2505], ["Si", 0.0, 0.5, 0.2505], ["Si", 0.25, 0.75, 0.2505], ["Si", 0.5, 0.0, 0.2505], ["Si", 0.75, 0.25, 0.2505], ["Si", 0.5, 0.5, 0.2505], ["Si", 0.75, 0.75, 0.2505], ["Si", 0.125, 0.375, 0.2087], ["Si", 0.375, 0.125, 0.2087], ["Si", 0.125, 0.875, 0.2087], ["Si", 0.375, 0.625, 0.2087], ["Si", 0.625, 0.375, 0.2087], ["Si", 0.875, 0.125, 0.2087], ["Si", 0.625, 0.875, 0.2087], ["Si", 0.875, 0.625, 0.2087], ["Si", 0.0, 0.25, 0.167], ["Si", 0.25, 0.0, 0.167], ["Si", 0.0, 0.75, 0.167], ["Si", 0.25, 0.5, 0.167], ["Si", 0.5, 0.25, 0.167], ["Si", 0.75, 0.0, 0.167], ["Si", 0.5, 0.75, 0.167], ["Si", 0.75, 0.5, 0.167], ["Si", 0.125, 0.125, 0.1252], ["Si", 0.375, 0.375, 0.1252], ["Si", 0.125, 0.625, 0.1252], ["Si", 0.375, 0.875, 0.1252], ["Si", 0.625, 0.125, 0.1252], ["Si", 0.875, 0.375, 0.1252], ["Si", 0.625, 0.625, 0.1252], ["Si", 0.875, 0.875, 0.1252], ["Si", 0.0015, 0.994, 0.0824], ["Si", 0.2521, 0.2504, 0.0832], ["Si", 0.0035, 0.4944, 0.0831], ["Si", 0.2541, 0.7501, 0.0834], ["Si", 0.494, 0.9982, 0.0835], ["Si", 0.7514, 0.2513, 0.0832], ["Si", 0.5041, 0.4949, 0.0809], ["Si", 0.7527, 0.7511, 0.0832], ["Si", 0.126, 0.3674, 0.0401], ["Si", 0.3691, 0.1223, 0.0399], ["Si", 0.1364, 0.8756, 0.0394], ["Si", 0.3747, 0.6239, 0.0413], ["Si", 0.6353, 0.3717, 0.0361], ["Si", 0.8708, 0.1192, 0.0426], ["Si", 0.6191, 0.8724, 0.0425], ["Si", 0.8845, 0.6267, 0.0424], ["Si", 0.0106, 0.2233, 0.9999], ["Si", 0.2201, 0.0277, 0.9935], ["Si", 0.0368, 0.7229, 0.0011], ["Si", 0.2376, 0.5115, 0.9991], ["Si", 0.5375, 0.1996, 0.0027], ["Si", 0.6957, 0.0422, 0.0063], ["Si", 0.5184, 0.7285, 0.9986], ["Si", 0.7511, 0.5294, 0.9963], ["Dy", 0.1443, 0.1508, 0.6592], ["O", 0.9334, 0.0697, 0.6255], ["Dy", 0.8272, 0.3483, 0.9159], ["N", 0.0538, 0.3361, 0.66], ["O", 0.2355, 0.4756, 0.5306], ["O", 0.4586, 0.6332, 0.7584], ["Dy", 0.0658, 0.4245, 0.5024], ["Dy", 0.1213, 0.6311, 0.7695], ["O", 0.8781, 0.4515, 0.5337], ["O", 0.5048, 0.2045, 0.9534], ["O", 0.8701, 0.2711, 0.7949], ["N", 0.5667, 0.1468, 0.6403], ["O", 0.89, 0.989, 0.7783], ["O", 0.7649, 0.3432, 0.6043], ["O", 0.4611, 0.991, 0.8007], ["Dy", 0.7407, 0.1327, 0.7561], ["N", 0.8002, 0.5361, 0.9465], ["O", 0.8177, 0.092, 0.5422], ["Dy", 0.7912, 0.6456, 0.5224], ["O", 0.4672, 0.5454, 0.8811], ["O", 0.7361, 0.5906, 0.8579], ["Dy", 0.8666, 0.4793, 0.8153], ["N", 0.7804, 0.974, 0.6956], ["O", 0.6979, 0.083, 0.8272], ["O", 0.1124, 0.1816, 0.8328], ["O", 0.2349, 0.7229, 0.891], ["N", 0.5629, 0.4654, 0.6735], ["Dy", 0.9721, 0.1218, 0.4908], ["Dy", 0.991, 0.3025, 0.734], ["Dy", 0.4987, 0.2674, 0.6906], ["O", 0.2402, 0.1183, 0.5988], ["Al", 0.9142, 0.9506, 0.6617], ["O", 0.9338, 0.3025, 0.9674], ["N", 0.7634, 0.2001, 0.4723], ["Dy", 0.6381, 0.6494, 0.9184], ["Dy", 0.7393, 0.4876, 0.7077], ["O", 0.3102, 0.2719, 0.6715], ["N", 0.1048, 0.1271, 0.4327], ["Dy", 0.6809, 0.0018, 0.5012], ["O", 0.5585, 0.121, 0.7301], ["O", 0.3153, 0.1374, 0.5225], ["O", 0.94, 0.9602, 0.4495], ["O", 0.9639, 0.7289, 0.5374], ["Dy", 0.3371, 0.9391, 0.5023], ["Dy", 0.955, 0.6297, 0.9099], ["O", 0.2431, 0.5492, 0.8266], ["N", 0.4957, 0.7664, 0.9501], ["O", 0.2774, 0.2886, 0.885], ["O", 0.3759, 0.5417, 0.61], ["O", 0.6617, 0.6181, 0.58], ["O", 0.9728, 0.4341, 0.8766], ["O", 0.1103, 0.5762, 0.6163], ["O", 0.0439, 0.4506, 0.7798], ["O", 0.0264, 0.5713, 0.455], ["Dy", 0.0246, 0.796, 0.4792], ["O", 0.2652, 0.9925, 0.8658], ["O", 0.9836, 0.7814, 0.9581], ["O", 0.7181, 0.0165, 0.9569], ["O", 0.0709, 0.9207, 0.6757], ["Dy", 0.2758, 0.0704, 0.8078], ["N", 0.6808, 0.8064, 0.8114], ["O", 0.9015, 0.8194, 0.6283], ["Al", 0.8041, 0.7441, 0.846], ["Dy", 0.17, 0.1188, 0.9045], ["Dy", 0.3669, 0.3383, 0.5063], ["Dy", 0.12, 0.8339, 0.8504], ["Dy", 0.2306, 0.4537, 0.6584], ["O", 0.22, 0.7684, 0.4663], ["O", 0.4341, 0.851, 0.71], ["Dy", 0.0445, 0.7067, 0.6716], ["O", 0.8701, 0.5697, 0.6589], ["Dy", 0.2486, 0.6293, 0.5701], ["O", 0.5192, 0.9892, 0.5449], ["O", 0.2157, 0.3269, 0.4612], ["N", 0.0876, 0.9796, 0.5278], ["N", 0.6347, 0.617, 0.4467], ["O", 0.6329, 0.3244, 0.8966], ["N", 0.9652, 0.6906, 0.8371], ["N", 0.7952, 0.2844, 0.709], ["O", 0.1037, 0.1403, 0.7281], ["O", 0.3143, 0.4533, 0.9619], ["O", 0.53, 0.3056, 0.5543], ["Dy", 0.6402, 0.1231, 0.9016], ["O", 0.5484, 0.9596, 0.88], ["Dy", 0.1427, 0.3816, 0.8436], ["Dy", 0.7381, 0.7139, 0.6392], ["O", 0.1998, 0.5992, 0.7042], ["Dy", 0.5443, 0.8, 0.5697], ["Al", 0.5986, 0.9522, 0.8285], ["O", 0.7316, 0.8417, 0.5419], ["Dy", 0.9479, 0.4437, 0.6151], ["N", 0.098, 0.1135, 0.9753], ["Al", 0.336, 0.629, 0.862], ["Dy", 0.909, 0.1092, 0.8348], ["Dy", 0.8942, 0.9517, 0.9325], ["Dy", 0.3873, 0.8704, 0.9059], ["O", 0.1261, 0.6093, 0.9831], ["O", 0.6768, 0.701, 0.7022], ["O", 0.4756, 0.4309, 0.4633], ["O", 0.2828, 0.9902, 0.9495], ["Dy", 0.7466, 0.2912, 0.5383], ["O", 0.4262, 0.7449, 0.8386], ["O", 0.8197, 0.7581, 0.4641], ["Dy", 0.9199, 0.9267, 0.569], ["N", 0.9788, 0.7392, 0.7343], ["Dy", 0.4764, 0.6604, 0.6946], ["Dy", 0.7908, 0.8048, 0.749], ["Dy", 0.4453, 0.1361, 0.5847], ["Al", 0.1703, 0.1185, 0.5498], ["Dy", 0.0538, 0.9452, 0.7432], ["O", 0.6256, 0.6172, 0.9921], ["O", 0.3697, 0.8874, 0.4284], ["Dy", 0.5714, 0.9717, 0.6823], ["O", 0.358, 0.7856, 0.5458], ["N", 0.1985, 0.8847, 0.7875], ["Dy", 0.7766, 0.189, 0.6487], ["O", 0.513, 0.0209, 0.4636], ["O", 0.8961, 0.3778, 0.4348], ["O", 0.8046, 0.7877, 0.8998], ["O", 0.0184, 0.9798, 0.8816], ["O", 0.0724, 0.2439, 0.5338], ["Dy", 0.5642, 0.453, 0.6059], ["Dy", 0.5765, 0.6162, 0.8133], ["Dy", 0.434, 0.3698, 0.9163], ["O", 0.5622, 0.8165, 0.6334], ["O", 0.7289, 0.5399, 0.7724], ["O", 0.8417, 0.1437, 0.8984], ["Dy", 0.3938, 0.8229, 0.7747]]}, "definitions": "The barrier for holes is the channel's valence edge less the insulator's, and that for electrons is the insulator's conduction edge less the channel's. By our own rule, the glass's valence edge passes over one filled level for every 20 anions, which in oxides usually puts it 0.2 to 0.7 eV under the highest, and with nitrogen can put it further. Its conduction edge passes over up to as many empty levels that are spread over fewer than ten atoms.", "run_times": ["r²SCAN and HSE06 on the channel's crystal in our DFT code (8 atoms): 26 s on 16 vCPUs (Intel Xeon).", "melt, quench and vibrations of the glass with PET-MAD, 6 runs (97 atoms): 771 to 2,212 s each on 4 vCPUs (AMD EPYC, Intel Xeon).", "r²SCAN relaxation of the glass in our DFT code, 6 runs (97 atoms): 201 to 434 s each on 16 vCPUs (Intel Xeon).", "levels of the glass in our DFT code, once with HSE06 and twice with dielectric-dependent PBE0, 6 runs (97 atoms): 341 to 575 s each on 16 vCPUs (AMD EPYC, Intel Xeon).", "melt and quench of the insulator on the channel with PET-MAD, 10 runs (216 atoms): 539 to 1,076 s each on 16 vCPUs (AMD EPYC, Intel Xeon).", "r²SCAN relaxation of the stack in our DFT code, 10 runs (216 atoms): 137 to 373 s each on 16 vCPUs (AMD EPYC, Intel Xeon)."]}